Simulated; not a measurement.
{"formula": "PbSe2", "space_group": "I4/mcm", "property": "phonon spectrum", "method": {"name": "harmonic phonons by finite displacements in r²SCAN+rVV10", "program": "Our DFT code for the forces and phonopy 4.13 for the interpolation, with our own scripts for the force constants and sums", "known_error": "In our tests of r²SCAN, 11 of 136 crystals with a measured structure had an imaginary mode, and in 7 crystals whose lowest mode was at 20i to 73i cm⁻¹, VASP's lay within 9 cm⁻¹ of it."}, "notes": ["The force constants are from frozen waves at 4 distinct wavevectors, on a superlattice that is at least 11 Å across. The softest waves were calculated again with more k-points.", "The electrons are smeared by 0.15 eV, which weakens any anomaly that comes from the Fermi surface.", "The zone's boundary is listed only where a wave doubles the cell.", "In a metal an imaginary mode can depend on the functional: in our test on a compound without moments, one of about 70i cm⁻¹ in r²SCAN was a real 75 in PBEsol.", "The k-points can move a metal's low modes far: in our tests a denser mesh raised one by half in one metal, and made a large imaginary one real in another.", "The dispersion's lines are in the reciprocal axes of the conventional cell, and run from Γ up to the wave that doubles the primitive cell. A point with * is interpolated, which is least sure for the lowest branches, and can make a real mode imaginary.", "A negative frequency is an imaginary one.", "Wavevectors q are in the reciprocal axes of the conventional cell.", "The vibrations are calculated without spin–orbit coupling, which can shift them with such heavy atoms."], "caution": "Some of these results are doubtful; see the notes after them.", "structure": {"cell": {"a": 6.445, "c": 7.728}, "sites": [["Pb", "4a", 0, 0, 0.25], ["Se", "8h", 0.1303, 0.6303, 0]], "relaxed_in": "r²SCAN+rVV10", "starting_structure": "a calculated one from the Materials Project"}, "values": {"has_imaginary_modes": true, "most_imaginary_frequency_cm-1": -20, "most_imaginary_at": "Γ", "highest_frequency_cm-1": 272, "optical_frequencies_at_gamma_cm-1": [-20, 34, 34, 50, 58, 58, 69, 95, 101, 101, 106, 106, 139, 259, 272], "frequencies_at_zone_boundary_cm-1": {"q = (1/2, 1/2, 0)": [10, 30, 36, 39, 52, 54, 61, 68, 81, 87, 91, 103, 110, 116, 119, 125, 261, 264], "q = (1/2, 0, 1/2)": [36, 36, 43, 43, 62, 62, 71, 71, 81, 81, 104, 104, 107, 107, 117, 117, 264, 264], "q = (0, 0, 1)": [36, 36, 44, 55, 55, 80, 81, 81, 101, 106, 106, 107, 108, 108, 113, 137, 255, 269]}, "dispersion_cm-1": {"(ζ, 0, 0)": {"ζ = 0": [-20, 0, 0, 0, 34, 34, 50, 58, 58, 69, 95, 101, 101, 106, 106, 139, 259, 272], "ζ = 1/4*": [22, 30, 32, 36, 41, 42, 57, 60, 71, 84, 85, 99, 100, 102, 111, 130, 260, 270], "ζ = 1/2*": [30, 37, 37, 50, 60, 71, 72, 76, 77, 85, 89, 96, 108, 112, 114, 117, 264, 264], "ζ = 3/4*": [33, 36, 43, 55, 59, 77, 78, 79, 96, 97, 97, 101, 101, 117, 120, 131, 258, 268], "ζ = 1": [36, 36, 44, 55, 55, 80, 81, 81, 101, 106, 106, 107, 108, 108, 113, 137, 255, 269]}, "(ζ, ζ, 0)": {"ζ = 0": [-20, 0, 0, 0, 34, 34, 50, 58, 58, 69, 95, 101, 101, 106, 106, 139, 259, 272], "ζ = 1/8*": [8, 16, 26, 33, 35, 37, 54, 54, 70, 78, 86, 101, 103, 105, 106, 134, 260, 271], "ζ = 1/4*": [15, 27, 32, 37, 48, 56, 62, 65, 73, 83, 92, 98, 102, 108, 109, 124, 261, 268], "ζ = 3/8*": [13, 31, 34, 38, 51, 59, 66, 68, 76, 85, 92, 106, 108, 113, 117, 117, 262, 265], "ζ = 1/2": [10, 30, 36, 39, 52, 54, 61, 68, 81, 87, 91, 103, 110, 116, 119, 125, 261, 264]}, "(0, 0, ζ)": {"ζ = 0": [-20, 0, 0, 0, 34, 34, 50, 58, 58, 69, 95, 101, 101, 106, 106, 139, 259, 272], "ζ = 1/4*": [10, 10, 32, 39, 40, 40, 63, 63, 65, 69, 94, 100, 100, 108, 108, 139, 259, 272], "ζ = 1/2*": [22, 22, 51, 51, 52, 71, 72, 72, 79, 89, 90, 100, 100, 111, 111, 138, 258, 271], "ζ = 3/4*": [32, 32, 47, 55, 55, 79, 79, 83, 93, 100, 102, 102, 107, 111, 111, 137, 256, 270], "ζ = 1": [36, 36, 44, 55, 55, 80, 81, 81, 101, 106, 106, 107, 108, 108, 113, 137, 255, 269]}}, "density_of_states": {"bin_width_cm-1": 20, "percent_of_modes": [1, 14, 12, 21, 13, 22, 5, 0, 0, 0, 0, 0, 2, 10], "percent_imaginary": "<0.1"}, "mean_frequency_cm-1": null, "zero_point_energy_meV_per_atom": null, "vibrational_entropy_J_per_K_mol_atoms": null, "isochoric_heat_capacity_J_per_K_mol_atoms": null}, "ground_state": {"method": "r²SCAN+rVV10", "program": "our DFT code", "energy_above_hull_meV_per_atom": 30, "magnetic_order": "none"}, "notes_on_the_results": {"notes": ["There are imaginary modes at 1 of the 4 wavevectors that were calculated. The lowest calculated mode is 20i cm⁻¹ at Γ. It has 85% of its kinetic energy on Se and 15% on Pb, and moves the atoms mostly perpendicular to c. Se moves furthest. So the crystal, as calculated, would probably distort at 0 K, unless zero-point motion prevents it. Heat can make such a structure stable, which harmonic phonons can't show.", "The sums over the modes don't count as values, since they need every mode to be real. With every imaginary mode taken as a real one of the same size, the sums over the zone give a mean frequency of 97 cm⁻¹, a zero-point energy of 18.1 meV per atom, and at 298 K an entropy of 49.0 and a heat capacity of 24.3 J/(K·mol of atoms). The lowest gap in the spectrum runs from 139 to 255 cm⁻¹.", "It's calculated as a metal, without LO–TO splitting, so if the real crystal has a gap, the top of each band of modes may be too low.", "The remaining notes are on the crystal's structure and ground state.", "The ground state's bands, in r²SCAN+rVV10, touch or overlap only slightly, and that functional can close a real gap."]}, "run_times": {"this_property": ["Our DFT code, r²SCAN+rVV10 single point (6 atoms, 576 k-points): 11 s on 4 vCPUs (AMD EPYC).", "Our DFT code, r²SCAN+rVV10 single point, 22 runs: from 19 s (6 atoms, 576 k-points) to 82 s (12 atoms, 700 k-points) on 16 vCPUs, summing to 15 min.", "phonopy, phonon spectrum and thermal properties from given force constants (6 atoms): 2 s on 4 vCPUs (Intel Xeon).", "phonopy, phonon density of states from given force constants (6 atoms): 1 s on 4 vCPUs (AMD EPYC).", "phonopy, phonon dispersion from given force constants (6 atoms): 1 s on 4 vCPUs (AMD EPYC).", "Together these used 3.9 vCPU-hours."]}}